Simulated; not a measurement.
{"series": "on amorphous SiO₂ with 4.1 OH per nm²: Si(OMe)₃L binds at O–H and loses L as HL", "what_changes": "the ligand L", "about": "These values are gathered from the members' own records, and the series may have further members that aren't given here. A pair of members is compared in the methods that have both. The methods disagree on it if two put it in opposite orders, each by more than any stated margin, and it's otherwise too close to tell if one is within that margin. Signs are counted likewise. A percentage is null where the mean size is within the margin. Agreement between methods doesn't show that they're right.", "quantities": [{"quantity": "the barrier from the lowest earlier minimum on the surface to the saddle, in eV", "methods_and_checks": [{"for": ["Ph"], "about": "Plane-wave PAW DFT on slabs in the DFT code, with no zero-point terms. A learned potential proposed the structures, r²SCAN+rVV10 converged them, and any other method is a single point on those. This sort of step missed our check against measurements. Against 4 measured apparent activation energies, of silanes with silica's OH and of water with Al–CH₃, with zero-point terms added, r²SCAN+rVV10 was off by 0.27 eV on average (31% of their mean size), and too low in 2. On the same structures the error was 0.26 eV (30%) in HSE06-D3(BJ), 0.28 eV (33%) in rev-vdW-DF2, 0.48 eV (56%) in RPBE. Of 5 differences over 0.3 eV between those cases, r²SCAN+rVV10 had the right sign in 3, and was off by 0.45 eV (55%) on average. One reference was measured in supercritical CO₂, and one is our slope through two measured rates. No barrier of a metal precursor, or on a nitride, was checked. As a rough test of energies, one molecule's ligand exchanges in r²SCAN+rVV10 released this share of a whole cycle's measured heat, which includes the film's condensation: 72% for Al₂O₃. RPBE has no dispersion term, so can put a state that dispersion binds, as it does a large adsorbed molecule, far too high. The methods' agreement is therefore also counted without it."}, {"for": ["nPr"], "about": "Plane-wave PAW DFT on slabs in the DFT code, with no zero-point terms. A learned potential proposed the structures, r²SCAN+rVV10 converged them, and any other method is a single point on those. This sort of step missed our check against measurements. Against 4 measured apparent activation energies, of silanes with silica's OH and of water with Al–CH₃, with zero-point terms added, r²SCAN+rVV10 was off by 0.27 eV on average (31% of their mean size), and too low in 2. On the same structures the error was 0.26 eV (30%) in HSE06-D3(BJ), 0.28 eV (33%) in rev-vdW-DF2, 0.48 eV (56%) in RPBE. Of 5 differences over 0.3 eV between those cases, r²SCAN+rVV10 had the right sign in 3, and was off by 0.45 eV (55%) on average. One reference was measured in supercritical CO₂, and one is our slope through two measured rates. No barrier of a metal precursor, or on a nitride, was checked. As a rough test of energies, one molecule's ligand exchanges in r²SCAN+rVV10 released this share of a whole cycle's measured heat, which includes the film's condensation: 72% for Al₂O₃. RPBE has no dispersion term, so can put a state that dispersion binds, as it does a large adsorbed molecule, far too high. The methods' agreement is therefore also counted without it. A value “on a cluster” is a hybrid's on the slab, corrected to the named method on a cluster that is cut from it, and so isn't independent of that hybrid's."}], "members": [{"member": "Ph", "note": "It lies at whichever site of one amorphous patch its own search chose, so a difference from another member can be that of their sites.", "r²SCAN+rVV10": 1.7, "HSE06-D3(BJ)": 1.9, "rev-vdW-DF2": 1.64, "RPBE": 1.67, "ωB97M-V": 1.89}, {"member": "nPr", "note": "It lies at whichever site of one amorphous patch its own search chose, so a difference from another member can be that of their sites.", "r²SCAN+rVV10": 2.11, "CCSD(T) on a cluster": 2.4, "HSE06-D3(BJ)": 2.33, "rev-vdW-DF2": 2.16, "RPBE": 2.39, "ωB97M-V": 2.34}], "agreement": {"margin": 0.03, "all methods but RPBE and CCSD(T) on a cluster": {"on_each_member's_sign": {"agree": 2, "disagree": 0}, "on_each_pair's_order": {"agree": 1, "disagree": 0}}, "all methods": {"on_each_member's_sign": {"agree": 2, "disagree": 0}, "on_each_pair's_order": {"agree": 1, "disagree": 0}}, "HSE06-D3(BJ) against r²SCAN+rVV10": {"on_each_member's_sign": {"agree": 2, "disagree": 0}, "on_each_pair's_order": {"agree": 1, "disagree": 0}, "mean_difference": 0.21, "mean_absolute_difference_as_percent_of_the_mean_size": 11.0, "mean_absolute_difference_in_changes_between_members_as_percent_of_their_mean_size": 4.9}, "rev-vdW-DF2 against r²SCAN+rVV10": {"on_each_member's_sign": {"agree": 2, "disagree": 0}, "on_each_pair's_order": {"agree": 1, "disagree": 0}, "mean_difference": -0.005, "mean_absolute_difference_as_percent_of_the_mean_size": 2.9, "mean_absolute_difference_in_changes_between_members_as_percent_of_their_mean_size": 26.8}, "ωB97M-V against r²SCAN+rVV10": {"on_each_member's_sign": {"agree": 2, "disagree": 0}, "on_each_pair's_order": {"agree": 1, "disagree": 0}, "mean_difference": 0.21, "mean_absolute_difference_as_percent_of_the_mean_size": 11.0, "mean_absolute_difference_in_changes_between_members_as_percent_of_their_mean_size": 9.8}, "RPBE against r²SCAN+rVV10": {"on_each_member's_sign": {"agree": 2, "disagree": 0}, "on_each_pair's_order": {"agree": 1, "disagree": 0}, "mean_difference": 0.125, "mean_absolute_difference_as_percent_of_the_mean_size": 8.1, "mean_absolute_difference_in_changes_between_members_as_percent_of_their_mean_size": 75.6}}}, {"quantity": "the largest rise on the whole way from the reactants to the products, any desorption included, in eV", "methods_and_checks": [{"for": ["Ph"], "about": "Plane-wave PAW DFT on slabs in the DFT code, with no zero-point terms. A learned potential proposed the structures, r²SCAN+rVV10 converged them, and any other method is a single point on those. This sort of step missed our check against measurements. Against 4 measured apparent activation energies, of silanes with silica's OH and of water with Al–CH₃, with zero-point terms added, r²SCAN+rVV10 was off by 0.27 eV on average (31% of their mean size), and too low in 2. On the same structures the error was 0.26 eV (30%) in HSE06-D3(BJ), 0.28 eV (33%) in rev-vdW-DF2, 0.48 eV (56%) in RPBE. Of 5 differences over 0.3 eV between those cases, r²SCAN+rVV10 had the right sign in 3, and was off by 0.45 eV (55%) on average. One reference was measured in supercritical CO₂, and one is our slope through two measured rates. No barrier of a metal precursor, or on a nitride, was checked. As a rough test of energies, one molecule's ligand exchanges in r²SCAN+rVV10 released this share of a whole cycle's measured heat, which includes the film's condensation: 72% for Al₂O₃. RPBE has no dispersion term, so can put a state that dispersion binds, as it does a large adsorbed molecule, far too high. The methods' agreement is therefore also counted without it."}, {"for": ["nPr"], "about": "Plane-wave PAW DFT on slabs in the DFT code, with no zero-point terms. A learned potential proposed the structures, r²SCAN+rVV10 converged them, and any other method is a single point on those. This sort of step missed our check against measurements. Against 4 measured apparent activation energies, of silanes with silica's OH and of water with Al–CH₃, with zero-point terms added, r²SCAN+rVV10 was off by 0.27 eV on average (31% of their mean size), and too low in 2. On the same structures the error was 0.26 eV (30%) in HSE06-D3(BJ), 0.28 eV (33%) in rev-vdW-DF2, 0.48 eV (56%) in RPBE. Of 5 differences over 0.3 eV between those cases, r²SCAN+rVV10 had the right sign in 3, and was off by 0.45 eV (55%) on average. One reference was measured in supercritical CO₂, and one is our slope through two measured rates. No barrier of a metal precursor, or on a nitride, was checked. As a rough test of energies, one molecule's ligand exchanges in r²SCAN+rVV10 released this share of a whole cycle's measured heat, which includes the film's condensation: 72% for Al₂O₃. RPBE has no dispersion term, so can put a state that dispersion binds, as it does a large adsorbed molecule, far too high. The methods' agreement is therefore also counted without it. A value “on a cluster” is a hybrid's on the slab, corrected to the named method on a cluster that is cut from it, and so isn't independent of that hybrid's."}], "members": [{"member": "Ph", "note": "It lies at whichever site of one amorphous patch its own search chose, so a difference from another member can be that of their sites.", "r²SCAN+rVV10": 1.7, "HSE06-D3(BJ)": 1.9, "rev-vdW-DF2": 1.64, "RPBE": 1.92, "ωB97M-V": 1.89}, {"member": "nPr", "note": "It lies at whichever site of one amorphous patch its own search chose, so a difference from another member can be that of their sites.", "r²SCAN+rVV10": 2.11, "CCSD(T) on a cluster": 2.4, "HSE06-D3(BJ)": 2.33, "rev-vdW-DF2": 2.16, "RPBE": 2.44, "ωB97M-V": 2.34}], "agreement": {"margin": 0.03, "all methods but RPBE and CCSD(T) on a cluster": {"on_each_member's_sign": {"agree": 2, "disagree": 0}, "on_each_pair's_order": {"agree": 1, "disagree": 0}}, "all methods": {"on_each_member's_sign": {"agree": 2, "disagree": 0}, "on_each_pair's_order": {"agree": 1, "disagree": 0}}, "HSE06-D3(BJ) against r²SCAN+rVV10": {"on_each_member's_sign": {"agree": 2, "disagree": 0}, "on_each_pair's_order": {"agree": 1, "disagree": 0}, "mean_difference": 0.21, "mean_absolute_difference_as_percent_of_the_mean_size": 11.0, "mean_absolute_difference_in_changes_between_members_as_percent_of_their_mean_size": 4.9}, "rev-vdW-DF2 against r²SCAN+rVV10": {"on_each_member's_sign": {"agree": 2, "disagree": 0}, "on_each_pair's_order": {"agree": 1, "disagree": 0}, "mean_difference": -0.005, "mean_absolute_difference_as_percent_of_the_mean_size": 2.9, "mean_absolute_difference_in_changes_between_members_as_percent_of_their_mean_size": 26.8}, "ωB97M-V against r²SCAN+rVV10": {"on_each_member's_sign": {"agree": 2, "disagree": 0}, "on_each_pair's_order": {"agree": 1, "disagree": 0}, "mean_difference": 0.21, "mean_absolute_difference_as_percent_of_the_mean_size": 11.0, "mean_absolute_difference_in_changes_between_members_as_percent_of_their_mean_size": 9.8}, "RPBE against r²SCAN+rVV10": {"on_each_member's_sign": {"agree": 2, "disagree": 0}, "on_each_pair's_order": {"agree": 1, "disagree": 0}, "mean_difference": 0.275, "mean_absolute_difference_as_percent_of_the_mean_size": 14.4, "mean_absolute_difference_in_changes_between_members_as_percent_of_their_mean_size": 26.8}}}, {"quantity": "the saddle's energy from the gas, in eV", "methods_and_checks": [{"for": ["Ph"], "about": "Plane-wave PAW DFT on slabs in the DFT code, with no zero-point terms. A learned potential proposed the structures, r²SCAN+rVV10 converged them, and any other method is a single point on those. This sort of step missed our check against measurements. Against 4 measured apparent activation energies, of silanes with silica's OH and of water with Al–CH₃, with zero-point terms added, r²SCAN+rVV10 was off by 0.27 eV on average (31% of their mean size), and too low in 2. On the same structures the error was 0.26 eV (30%) in HSE06-D3(BJ), 0.28 eV (33%) in rev-vdW-DF2, 0.48 eV (56%) in RPBE. Of 5 differences over 0.3 eV between those cases, r²SCAN+rVV10 had the right sign in 3, and was off by 0.45 eV (55%) on average. One reference was measured in supercritical CO₂, and one is our slope through two measured rates. No barrier of a metal precursor, or on a nitride, was checked. As a rough test of energies, one molecule's ligand exchanges in r²SCAN+rVV10 released this share of a whole cycle's measured heat, which includes the film's condensation: 72% for Al₂O₃. RPBE has no dispersion term, so can put a state that dispersion binds, as it does a large adsorbed molecule, far too high. The methods' agreement is therefore also counted without it."}, {"for": ["nPr"], "about": "Plane-wave PAW DFT on slabs in the DFT code, with no zero-point terms. A learned potential proposed the structures, r²SCAN+rVV10 converged them, and any other method is a single point on those. This sort of step missed our check against measurements. Against 4 measured apparent activation energies, of silanes with silica's OH and of water with Al–CH₃, with zero-point terms added, r²SCAN+rVV10 was off by 0.27 eV on average (31% of their mean size), and too low in 2. On the same structures the error was 0.26 eV (30%) in HSE06-D3(BJ), 0.28 eV (33%) in rev-vdW-DF2, 0.48 eV (56%) in RPBE. Of 5 differences over 0.3 eV between those cases, r²SCAN+rVV10 had the right sign in 3, and was off by 0.45 eV (55%) on average. One reference was measured in supercritical CO₂, and one is our slope through two measured rates. No barrier of a metal precursor, or on a nitride, was checked. As a rough test of energies, one molecule's ligand exchanges in r²SCAN+rVV10 released this share of a whole cycle's measured heat, which includes the film's condensation: 72% for Al₂O₃. RPBE has no dispersion term, so can put a state that dispersion binds, as it does a large adsorbed molecule, far too high. The methods' agreement is therefore also counted without it. A value “on a cluster” is a hybrid's on the slab, corrected to the named method on a cluster that is cut from it, and so isn't independent of that hybrid's."}], "members": [{"member": "Ph", "note": "It lies at whichever site of one amorphous patch its own search chose, so a difference from another member can be that of their sites.", "r²SCAN+rVV10": 0.24, "HSE06-D3(BJ)": 0.28, "rev-vdW-DF2": 0.27, "RPBE": 1.92, "ωB97M-V": 0.36}, {"member": "nPr", "note": "It lies at whichever site of one amorphous patch its own search chose, so a difference from another member can be that of their sites.", "r²SCAN+rVV10": 0.7, "CCSD(T) on a cluster": 0.94, "HSE06-D3(BJ)": 0.79, "rev-vdW-DF2": 0.81, "RPBE": 2.44, "ωB97M-V": 0.88}], "agreement": {"margin": 0.03, "all methods but RPBE and CCSD(T) on a cluster": {"on_each_member's_sign": {"agree": 2, "disagree": 0}, "on_each_pair's_order": {"agree": 1, "disagree": 0}}, "all methods": {"on_each_member's_sign": {"agree": 2, "disagree": 0}, "on_each_pair's_order": {"agree": 1, "disagree": 0}}, "HSE06-D3(BJ) against r²SCAN+rVV10": {"on_each_member's_sign": {"agree": 2, "disagree": 0}, "on_each_pair's_order": {"agree": 1, "disagree": 0}, "mean_difference": 0.065, "mean_absolute_difference_as_percent_of_the_mean_size": 13.8, "mean_absolute_difference_in_changes_between_members_as_percent_of_their_mean_size": 10.9}, "rev-vdW-DF2 against r²SCAN+rVV10": {"on_each_member's_sign": {"agree": 2, "disagree": 0}, "on_each_pair's_order": {"agree": 1, "disagree": 0}, "mean_difference": 0.07, "mean_absolute_difference_as_percent_of_the_mean_size": 14.9, "mean_absolute_difference_in_changes_between_members_as_percent_of_their_mean_size": 17.4}, "ωB97M-V against r²SCAN+rVV10": {"on_each_member's_sign": {"agree": 2, "disagree": 0}, "on_each_pair's_order": {"agree": 1, "disagree": 0}, "mean_difference": 0.15, "mean_absolute_difference_as_percent_of_the_mean_size": 31.9, "mean_absolute_difference_in_changes_between_members_as_percent_of_their_mean_size": 13.0}, "RPBE against r²SCAN+rVV10": {"on_each_member's_sign": {"agree": 2, "disagree": 0}, "on_each_pair's_order": {"agree": 1, "disagree": 0}, "mean_difference": 1.71, "mean_absolute_difference_as_percent_of_the_mean_size": 363.8, "mean_absolute_difference_in_changes_between_members_as_percent_of_their_mean_size": 13.0}}}, {"quantity": "the adsorption energy, in eV", "methods_and_checks": [{"for": ["Ph"], "about": "Plane-wave PAW DFT on slabs in the DFT code, with no zero-point terms. A learned potential proposed the structures, r²SCAN+rVV10 converged them, and any other method is a single point on those. This sort of step missed our check against measurements. Against 4 measured apparent activation energies, of silanes with silica's OH and of water with Al–CH₃, with zero-point terms added, r²SCAN+rVV10 was off by 0.27 eV on average (31% of their mean size), and too low in 2. On the same structures the error was 0.26 eV (30%) in HSE06-D3(BJ), 0.28 eV (33%) in rev-vdW-DF2, 0.48 eV (56%) in RPBE. Of 5 differences over 0.3 eV between those cases, r²SCAN+rVV10 had the right sign in 3, and was off by 0.45 eV (55%) on average. One reference was measured in supercritical CO₂, and one is our slope through two measured rates. No barrier of a metal precursor, or on a nitride, was checked. As a rough test of energies, one molecule's ligand exchanges in r²SCAN+rVV10 released this share of a whole cycle's measured heat, which includes the film's condensation: 72% for Al₂O₃. RPBE has no dispersion term, so can put a state that dispersion binds, as it does a large adsorbed molecule, far too high. The methods' agreement is therefore also counted without it."}, {"for": ["nPr"], "about": "Plane-wave PAW DFT on slabs in the DFT code, with no zero-point terms. A learned potential proposed the structures, r²SCAN+rVV10 converged them, and any other method is a single point on those. This sort of step missed our check against measurements. Against 4 measured apparent activation energies, of silanes with silica's OH and of water with Al–CH₃, with zero-point terms added, r²SCAN+rVV10 was off by 0.27 eV on average (31% of their mean size), and too low in 2. On the same structures the error was 0.26 eV (30%) in HSE06-D3(BJ), 0.28 eV (33%) in rev-vdW-DF2, 0.48 eV (56%) in RPBE. Of 5 differences over 0.3 eV between those cases, r²SCAN+rVV10 had the right sign in 3, and was off by 0.45 eV (55%) on average. One reference was measured in supercritical CO₂, and one is our slope through two measured rates. No barrier of a metal precursor, or on a nitride, was checked. As a rough test of energies, one molecule's ligand exchanges in r²SCAN+rVV10 released this share of a whole cycle's measured heat, which includes the film's condensation: 72% for Al₂O₃. RPBE has no dispersion term, so can put a state that dispersion binds, as it does a large adsorbed molecule, far too high. The methods' agreement is therefore also counted without it. A value “on a cluster” is a hybrid's on the slab, corrected to the named method on a cluster that is cut from it, and so isn't independent of that hybrid's."}], "members": [{"member": "Ph", "note": "It lies at whichever site of one amorphous patch its own search chose, so a difference from another member can be that of their sites.", "r²SCAN+rVV10": -1.46, "HSE06-D3(BJ)": -1.62, "rev-vdW-DF2": -1.37, "RPBE": 0.25, "ωB97M-V": -1.53}, {"member": "nPr", "note": "It lies at whichever site of one amorphous patch its own search chose, so a difference from another member can be that of their sites.", "r²SCAN+rVV10": -1.41, "CCSD(T) on a cluster": -1.46, "HSE06-D3(BJ)": -1.53, "rev-vdW-DF2": -1.35, "RPBE": 0.05, "ωB97M-V": -1.45}], "agreement": {"margin": 0.03, "all methods but RPBE and CCSD(T) on a cluster": {"on_each_member's_sign": {"agree": 2, "disagree": 0}, "on_each_pair's_order": {"agree": 0, "disagree": 0, "too_close_to_tell": 1}}, "all methods": {"on_each_member's_sign": {"agree": 0, "disagree": 2}, "on_each_pair's_order": {"agree": 0, "disagree": 1}}, "HSE06-D3(BJ) against r²SCAN+rVV10": {"on_each_member's_sign": {"agree": 2, "disagree": 0}, "on_each_pair's_order": {"agree": 1, "disagree": 0}, "mean_difference": -0.14, "mean_absolute_difference_as_percent_of_the_mean_size": 9.8, "mean_absolute_difference_in_changes_between_members_as_percent_of_their_mean_size": 80.0}, "rev-vdW-DF2 against r²SCAN+rVV10": {"on_each_member's_sign": {"agree": 2, "disagree": 0}, "on_each_pair's_order": {"agree": 0, "disagree": 0, "too_close_to_tell": 1}, "mean_difference": 0.075, "mean_absolute_difference_as_percent_of_the_mean_size": 5.2, "mean_absolute_difference_in_changes_between_members_as_percent_of_their_mean_size": 60.0}, "ωB97M-V against r²SCAN+rVV10": {"on_each_member's_sign": {"agree": 2, "disagree": 0}, "on_each_pair's_order": {"agree": 1, "disagree": 0}, "mean_difference": -0.055, "mean_absolute_difference_as_percent_of_the_mean_size": 3.8, "mean_absolute_difference_in_changes_between_members_as_percent_of_their_mean_size": 60.0}, "RPBE against r²SCAN+rVV10": {"on_each_member's_sign": {"agree": 0, "disagree": 2}, "on_each_pair's_order": {"agree": 0, "disagree": 1}, "mean_difference": 1.58, "mean_absolute_difference_as_percent_of_the_mean_size": 110.5, "mean_absolute_difference_in_changes_between_members_as_percent_of_their_mean_size": 500.0}}}, {"quantity": "the reaction energy, in eV", "methods_and_checks": [{"for": ["Ph"], "about": "Plane-wave PAW DFT on slabs in the DFT code, with no zero-point terms. A learned potential proposed the structures, r²SCAN+rVV10 converged them, and any other method is a single point on those. This sort of step missed our check against measurements. Against 4 measured apparent activation energies, of silanes with silica's OH and of water with Al–CH₃, with zero-point terms added, r²SCAN+rVV10 was off by 0.27 eV on average (31% of their mean size), and too low in 2. On the same structures the error was 0.26 eV (30%) in HSE06-D3(BJ), 0.28 eV (33%) in rev-vdW-DF2, 0.48 eV (56%) in RPBE. Of 5 differences over 0.3 eV between those cases, r²SCAN+rVV10 had the right sign in 3, and was off by 0.45 eV (55%) on average. One reference was measured in supercritical CO₂, and one is our slope through two measured rates. No barrier of a metal precursor, or on a nitride, was checked. As a rough test of energies, one molecule's ligand exchanges in r²SCAN+rVV10 released this share of a whole cycle's measured heat, which includes the film's condensation: 72% for Al₂O₃. RPBE has no dispersion term, so can put a state that dispersion binds, as it does a large adsorbed molecule, far too high. The methods' agreement is therefore also counted without it."}, {"for": ["nPr"], "about": "Plane-wave PAW DFT on slabs in the DFT code, with no zero-point terms. A learned potential proposed the structures, r²SCAN+rVV10 converged them, and any other method is a single point on those. This sort of step missed our check against measurements. Against 4 measured apparent activation energies, of silanes with silica's OH and of water with Al–CH₃, with zero-point terms added, r²SCAN+rVV10 was off by 0.27 eV on average (31% of their mean size), and too low in 2. On the same structures the error was 0.26 eV (30%) in HSE06-D3(BJ), 0.28 eV (33%) in rev-vdW-DF2, 0.48 eV (56%) in RPBE. Of 5 differences over 0.3 eV between those cases, r²SCAN+rVV10 had the right sign in 3, and was off by 0.45 eV (55%) on average. One reference was measured in supercritical CO₂, and one is our slope through two measured rates. No barrier of a metal precursor, or on a nitride, was checked. As a rough test of energies, one molecule's ligand exchanges in r²SCAN+rVV10 released this share of a whole cycle's measured heat, which includes the film's condensation: 72% for Al₂O₃. RPBE has no dispersion term, so can put a state that dispersion binds, as it does a large adsorbed molecule, far too high. The methods' agreement is therefore also counted without it. A value “on a cluster” is a hybrid's on the slab, corrected to the named method on a cluster that is cut from it, and so isn't independent of that hybrid's."}], "members": [{"member": "Ph", "note": "In RPBE another of its products lies lower. It lies at whichever site of one amorphous patch its own search chose, so a difference from another member can be that of their sites.", "r²SCAN+rVV10": -2.08, "HSE06-D3(BJ)": -2.09, "rev-vdW-DF2": -1.94, "RPBE": -1.26, "ωB97M-V": -2.09}, {"member": "nPr", "note": "In RPBE another of its products lies lower. It lies at whichever site of one amorphous patch its own search chose, so a difference from another member can be that of their sites.", "r²SCAN+rVV10": -2.18, "HSE06-D3(BJ)": -2.19, "rev-vdW-DF2": -2.03, "RPBE": -1.33, "ωB97M-V": -2.17}], "agreement": {"margin": 0.03, "all methods but RPBE": {"on_each_member's_sign": {"agree": 2, "disagree": 0}, "on_each_pair's_order": {"agree": 1, "disagree": 0}}, "all methods": {"on_each_member's_sign": {"agree": 2, "disagree": 0}, "on_each_pair's_order": {"agree": 1, "disagree": 0}}, "HSE06-D3(BJ) against r²SCAN+rVV10": {"on_each_member's_sign": {"agree": 2, "disagree": 0}, "on_each_pair's_order": {"agree": 1, "disagree": 0}, "mean_difference": -0.01, "mean_absolute_difference_as_percent_of_the_mean_size": 0.5, "mean_absolute_difference_in_changes_between_members_as_percent_of_their_mean_size": 0.0}, "rev-vdW-DF2 against r²SCAN+rVV10": {"on_each_member's_sign": {"agree": 2, "disagree": 0}, "on_each_pair's_order": {"agree": 1, "disagree": 0}, "mean_difference": 0.145, "mean_absolute_difference_as_percent_of_the_mean_size": 6.8, "mean_absolute_difference_in_changes_between_members_as_percent_of_their_mean_size": 10.0}, "ωB97M-V against r²SCAN+rVV10": {"on_each_member's_sign": {"agree": 2, "disagree": 0}, "on_each_pair's_order": {"agree": 1, "disagree": 0}, "mean_difference": 0.0, "mean_absolute_difference_as_percent_of_the_mean_size": 0.5, "mean_absolute_difference_in_changes_between_members_as_percent_of_their_mean_size": 20.0}, "RPBE against r²SCAN+rVV10": {"on_each_member's_sign": {"agree": 2, "disagree": 0}, "on_each_pair's_order": {"agree": 1, "disagree": 0}, "mean_difference": 0.835, "mean_absolute_difference_as_percent_of_the_mean_size": 39.2, "mean_absolute_difference_in_changes_between_members_as_percent_of_their_mean_size": 30.0}}}]}